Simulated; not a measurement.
{"formula": "WRu6Al5", "space_group": "Cmmm", "property": "orbital make-up of the electronic states", "method": {"name": "r²SCAN, with Löwdin's projections of the states", "program": "our DFT code", "known_error": "In our tests on 61 crystals, our DFT code and VASP agreed within 0.05 eV on a centre and 1 point on a share nine times in ten, but another choice of orbitals often changes a share by 10 to 60% of itself, and typically moves a centre by 0.1 eV, or by 0.3 for an early metal's d and 0.7 for a metal's p."}, "notes": ["Our DFT code projects the states on free atoms' orbitals, made orthogonal by Löwdin's method, and our own script averages over energy, so counts and shares are approximate.", "A shell's centre is the mean energy of the middle 80% of its filled states, over all its element's atoms, and its marks are the means around their 10% and 90% points. Its count includes its share of the bonds, so a formally empty shell has one too.", "Energies are from the Fermi level, and states are counted down to −12 eV, or −17 for W 5d and Al 3p. A shell may have gaps between its marks, so its centre is a mean and needn't be a level. Weight in a distant band can pull a mark far out, and the centre too.", "Densities of states are of both spins, and are converged to about 5%, except beside narrow peaks and in dips. Those at the Fermi level are averaged over about 0.1 eV, so beside a steep edge they take in its tail.", "The rest of the states lies in shells that aren't named, such as most elements' outer s, or in no orbital, as between the atoms. Most metals' empty p shells aren't projected on, so their neighbours' counts and shares take in part of that weight.", "These states are calculated without spin–orbit coupling, which would split W 5d."], "values": {"filled_shells": {"W 5d": {"electrons_per_atom": 4.5, "centre_eV": -3.7, "lower_mark_eV": -5.6, "upper_mark_eV": -1.7}, "Ru 4d": {"electrons_per_atom": 7.5, "centre_eV": -2.36, "lower_mark_eV": -5.0, "upper_mark_eV": -0.6}, "Al 3p": {"electrons_per_atom": 2.0, "centre_eV": -3.71, "lower_mark_eV": -7.0, "upper_mark_eV": -1.0}}, "states_at_the_fermi_level_per_eV_per_atom": 0.52, "mean_states_per_eV_per_atom_in_ranges_from_the_fermi_level": {"−1.5 to 0 eV": 1.07, "−0.3 to 0 eV": 0.68, "0 to 0.3 eV": 0.31, "0 to 1.5 eV": 0.19}, "shares_at_the_fermi_level_percent": {"Ru 4d": 80, "Al 3p": 10, "W 5d": 4, "the rest": 6}, "states_at_the_fermi_level_per_eV_per_atom_of_its_element": {"W 5d": 0.23, "Ru 4d": 0.83, "Al 3p": 0.13}}, "structure": {"cell": {"a": 4.251, "b": 12.709, "c": 6.013}, "sites": [["W", "2a", 0, 0, 0], ["Ru", "4l", 0, 0.5, 0.2513], ["Ru", "8n", 0, 0.1666, 0.2513], ["Al", "2d", 0, 0, 0.5], ["Al", "4i", 0, 0.332, 0], ["Al", "4j", 0, 0.3344, 0.5]], "relaxed_in": "r²SCAN", "starting_structure": "a calculated one from the Alexandria database"}, "ground_state": {"method": "r²SCAN", "program": "our DFT code", "energy_above_hull_meV_per_atom": 0, "magnetic_order": "none"}, "repeats": [{"of": "the analysis of the shells", "report": ["Our own script projected VASP's r²SCAN states of our DFT code's structure on free atoms' orbitals, made orthogonal by Löwdin's method, so counts and shares are approximate.", "Filled states per atom, of the shells that this analysis covers, with their centre, and in brackets their mean energies around the 10% and the 90% mark: W 5d, 4.5 electrons at −3.70 eV (−5.65 to −1.72); Ru 4d, 7.6 electrons at −2.36 eV (−5.01 to −0.57); Al 3p, 2.1 electrons at −3.74 eV (−7.02 to −1.00).", "Energies are from the Fermi level, and states are counted down to −12 eV, or −17 for W 5d and Al 3p. A shell may have gaps between its marks, and a little weight in a distant band can pull either one far out."]}, {"of": "the analysis of the Fermi level", "report": ["Our own script projected VASP's r²SCAN states of our DFT code's structure on free atoms' orbitals, made orthogonal by Löwdin's method, so counts and shares are approximate.", "States at the Fermi level, per eV and per atom of each element: W 5d 0.236, Ru 4d 0.864 and Al 3p 0.134. So the states there are 4% W 5d, 80% Ru 4d, 10% Al 3p and 6% in other orbitals.", "All the states, of both spins, per eV and atom: 0.542 at the Fermi level. Below it they average 0.679 over 0.3 eV and 1.070 over 1.5 eV, and above it 0.311 and 0.193.", "Within 1.5 eV of the Fermi level, and averaged over about 0.1 eV, that density is highest (1.53) at −1.10 eV, and stays above half of that from −2.12 to −0.23 eV, which reaches beyond those 1.5 eV. It is lowest (0.14) at +0.85 eV."]}], "notes_on_the_results": {"notes": ["Within 1.5 eV of the Fermi level the density of states, per eV and atom and averaged over about 0.1 eV, is highest (1.53) at −1.10 eV. It stays above half of that from −2.12 to −0.23 eV, which reaches beyond those 1.5 eV. Within 1.5 eV of the Fermi level it is lowest (0.14) at +0.85 eV."]}, "run_times": {"this_property": ["Our DFT code, r²SCAN single point with density of states (12 atoms, 486 k-points, 2,816-point k-mesh for the density of states): 36 s on 16 vCPUs (AMD EPYC)."]}}